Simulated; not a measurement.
{"formula": "Nb10Ge6N", "space_group": "P-31m", "property": "optical response and colour of a metal", "method": {"name": "r²SCAN", "program": "dft", "known_error": "In our tests on 21 metals, its reflectance near 633 nm missed the measured one by 4 percentage points in the median, but by 19 to 28 in copper, TiN and AuAl₂, and in an earlier test by 38 in VN."}, "notes": ["The spectrum is that of independent particles, without local fields or spin–orbit coupling. The free electrons' damping isn't calculated, but taken as 0.1 eV. The transitions between bands are smeared by 0.1 eV, and their lifetimes, which would smooth peaks and dips, are left out.", "A reflectance is a flat surface's at normal incidence, and the colour is that of its mirror reflection in daylight. They and ε are means over polarisations. The film is free-standing and has that mean ε, and the sunlight is AM1.5G. The sphere is far smaller than the wavelength, and a value for a range is a mean over photon energy.", "The lowest plasmon is taken as the first energy at which ε₁ rises through zero with an ε₂ under 2, or under 5 if that zero is sharp. The strongest peak of energy loss can lie far higher. Over 8 eV ε₁ often grazes zero, so the plasmon can be many eV wide, and another zero could have counted. Its energy hasn't been tested against measurement."], "structure": {"cell": {"a": 7.668, "c": 5.297}, "sites": [["Nb", "2c", "1/3", "2/3", 0], ["Nb", "2d", "1/3", "2/3", 0.5], ["Nb", "6k", 0.2379, 0, 0.2402], ["Ge", "6k", 0.3992, 0, 0.743], ["N", "1a", 0, 0, 0]], "relaxed_in": "r²SCAN", "starting_structure": "a guess, made by putting other elements into another crystal's structure, and relaxing or resizing it with learned potentials"}, "values": {"unscreened_plasma_energy_of_free_electrons_eV": 3.14, "least_unscreened_plasma_energy_over_polarisations_eV": 2.94, "polarisation_of_plasmon_and_onset": "along c", "lowest_plasmon_eV": 20.21, "interband_onset_eV": null, "reflectance_percent": {"450 nm": 48, "550 nm": 54, "633 nm": 59, "650 nm": 59}, "permittivity_at_633_nm": {"ε1": -1.8, "ε2": 25}, "interband_ε2": {"0.5 eV": 87, "0.75 eV": 55, "1 eV": 45, "1.25 eV": 30, "1.5 eV": 28, "2 eV": 23, "3 eV": 14, "5 eV": 12}, "plasmonic_quality_−ε1/ε2_at_633_nm": 0.07, "colour_CIELAB": {"L*": 79, "a*": 1, "b*": 6, "C*": 6}, "sunlight_absorbed_by_an_opaque_piece_percent": 41, "daylight_through_a_10_nm_film_percent": 22, "width_of_hyperbolic_range_eV": 0.0, "absorption_of_a_small_sphere_in_water_um2_per_um3": {"400 to 700 nm": 14, "700 to 1350 nm": 4.5}, "mean_interband_ε2_from_800_to_2500_nm": 46}, "ground_state": {"method": "r²SCAN", "program": "dft", "energy_above_hull_meV_per_atom": 0, "magnetic_order": "none"}, "notes_on_the_results": {"notes": ["The free electrons' plasma energy is 3.14 eV (2.9 across c and 3.5 along c). The plasmon is given for light polarised along c, where the crystal conducts best. That polarisation's ε₁ first rises through zero at 1.49 eV, but with an ε₂ of 32 that is too damped to count as a plasmon. The lowest zero that is sharp, or has little loss, is the plasmon at 20.21 eV.", "For light polarised along c, the ε₂ of the transitions between bands is already over 1 at 0.3 eV, the lowest energy that is looked at, so no onset is given. A clear window, in which it stays under 1 just above the plasmon, is looked for only where the plasmon lies under 5 eV.", "At 633 nm, depending on the polarisation, it reflects 58% across c and 60% along c, a contrast of 3 points by the unrounded values.", "The absorption of a small sphere of it in water has no strong, clear peak between 0.5 and 5 eV, but rises to 38 μm² per μm³ by 5 eV. The sphere's plasmon needs ε₁ near −3.5 and a small ε₂.", "From 4.72 eV to 5.76 eV, ε₁ is negative for one polarisation and positive for another, and that is the widest of several such stretches. But to count as hyperbolic it has to be larger in size than ε₂ in both, and no such range is 0.05 eV wide. Within that stretch it comes nearest at 5.16 eV, where ε is 1.8 + 12i across c and −1.9 + 13i along c."]}, "run_times": {"this_property": ["r²SCAN single point with independent-particle optics (17 atoms, 288 k-points, 243 bands, k·p interpolation between the k-points): 3.6 min on 4 vCPUs (AMD EPYC)."]}}